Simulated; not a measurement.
{"series": "Capture at the (+2/+1) level of S_Si in silicon, alone and with a neighbouring defect", "what_changes": "the neighbour", "about": "These values are gathered from the members' own records, and the series may have further members that aren't given here. A pair of members is compared in the methods that have both. The methods disagree on it if two put it in opposite orders, each by more than any stated margin, and it's otherwise too close to tell if one is within that margin. Signs are counted likewise. A percentage is null where the mean size is within the margin. Agreement between methods doesn't show that they're right.", "quantities": [{"quantity": "the level above the valence band, in eV", "methods_and_checks": ["DFT, in supercells of 120 to 224 sites, with the screened hybrid HSE06, r²SCAN with 1/ε∞ of exact exchange (DD-r²SCAN), the middle-range hybrid HISS and plain r²SCAN. Each has its own band edges and its own curves, along the line between the two charges' minima. A small v is a vacancy. HSE06's levels passed their lab check, missing 55 measured ones, mostly in Si, Ge and GaN, by 0.13 eV on average (10% of the gap), while HISS's and r²SCAN's failed it. HSE06's differences within a host missed by 0.14 eV, nearly their own mean size, its only three in oxides were about 0.4 eV too shallow, and no gate oxide or silicon nitride was checked."], "members": [{"member": "S_Si", "HSE06": 0.53, "DD-r²SCAN": 0.46}, {"member": "S_Si–O_i", "note": "Its own record has further notes.", "HSE06": 0.48, "DD-r²SCAN": 0.38, "HISS": 0.62, "r²SCAN": 0.19}, {"member": "S_Si–S_Si", "HSE06": 0.79, "DD-r²SCAN": 0.72, "HISS": 1.07, "r²SCAN": 0.44}, {"member": "S_Si–Ni_i", "note": "Its own record has further notes.", "HSE06": 0.48, "HISS": 0.65, "r²SCAN": 0.17}, {"member": "Ge_Si–S_Si", "note": "Its own record has further notes.", "HSE06": 0.51, "DD-r²SCAN": 0.42, "HISS": 0.67}, {"member": "S_Si–Se_Si", "HSE06": 0.78, "DD-r²SCAN": 0.71, "HISS": 1.06, "r²SCAN": 0.43}, {"member": "S_Si–Sn_Si", "note": "Its own record has further notes.", "HSE06": 0.61, "DD-r²SCAN": 0.54, "HISS": 0.87, "r²SCAN": 0.29}, {"member": "S_Si–Te_Si", "DD-r²SCAN": 0.74, "HISS": 1.09, "r²SCAN": 0.46}, {"member": "Pt_Si–S_Si", "HSE06": 0.29, "DD-r²SCAN": 0.26, "r²SCAN": 0.12}]}, {"quantity": "the mean of the two charges' relaxation energies, in eV", "methods_and_checks": ["DFT, in supercells of 120 to 224 sites, with the screened hybrid HSE06, r²SCAN with 1/ε∞ of exact exchange (DD-r²SCAN), the middle-range hybrid HISS and plain r²SCAN. Each has its own band edges and its own curves, along the line between the two charges' minima. A small v is a vacancy. These missed their lab check: 20 in HSE06, mostly in GaN, were too large by 0.17 eV on average (53% of their mean), as an offset and not a factor, though changes within a host were good to 28%."], "members": [{"member": "S_Si", "HSE06": 0.03, "DD-r²SCAN": 0.03, "HISS": 0.03, "r²SCAN": 0.03}, {"member": "S_Si–O_i", "note": "Its own record has further notes.", "HSE06": 0.19, "DD-r²SCAN": 0.2, "HISS": 0.28, "r²SCAN": 0.14}, {"member": "S_Si–S_Si", "HSE06": 0.02, "DD-r²SCAN": 0.02, "HISS": 0.02, "r²SCAN": 0.02}, {"member": "S_Si–Ni_i", "note": "Its own record has further notes.", "HSE06": 0.1, "DD-r²SCAN": 0.08, "r²SCAN": 0.06}, {"member": "Ge_Si–S_Si", "note": "Its own record has further notes.", "DD-r²SCAN": 0.13, "HISS": 0.2, "r²SCAN": 0.07}, {"member": "S_Si–Se_Si", "HSE06": 0.02, "DD-r²SCAN": 0.02, "HISS": 0.02, "r²SCAN": 0.02}, {"member": "S_Si–Sn_Si", "note": "Its own record has further notes.", "HSE06": 0.03, "DD-r²SCAN": 0.04, "HISS": 0.03, "r²SCAN": 0.03}, {"member": "S_Si–Te_Si", "HSE06": 0.02, "DD-r²SCAN": 0.03, "HISS": 0.02, "r²SCAN": 0.02}, {"member": "Pt_Si–S_Si", "HSE06": 0.12, "DD-r²SCAN": 0.12, "HISS": 0.14, "r²SCAN": 0.09}]}, {"quantity": "the classical barrier to capturing a hole, in eV, where the level is in the gap and the curves give one under 2.5", "methods_and_checks": ["DFT, in supercells of 120 to 224 sites, with the screened hybrid HSE06, r²SCAN with 1/ε∞ of exact exchange (DD-r²SCAN), the middle-range hybrid HISS and plain r²SCAN. Each has its own band edges and its own curves, along the line between the two charges' minima. A small v is a vacancy. These missed their lab check: half of 16 in HSE06 were 0.12 to 2.3 eV where the measured activation energy is under 0.09, so a high one doesn't show that the real capture is slow."], "members": [{"member": "S_Si", "note": "HSE06's is over 2.5."}, {"member": "S_Si–O_i", "note": "Its own record has further notes.", "DD-r²SCAN": 0.06, "r²SCAN": 0.0}, {"member": "S_Si–S_Si", "note": "HSE06's is over 2.5."}, {"member": "S_Si–Ni_i", "note": "Its own record has further notes.", "HSE06": 0.22, "DD-r²SCAN": 0.28, "HISS": 0.09, "r²SCAN": 0.03}, {"member": "Ge_Si–S_Si", "note": "Its own record has further notes.", "r²SCAN": 0.03}, {"member": "S_Si–Se_Si", "note": "HSE06's is over 2.5."}, {"member": "S_Si–Sn_Si", "note": "Its own record has further notes."}, {"member": "S_Si–Te_Si", "note": "HSE06's is over 2.5."}, {"member": "Pt_Si–S_Si", "HSE06": 0.06, "DD-r²SCAN": 0.05, "r²SCAN": 0.0}]}]}